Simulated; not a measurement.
{"material": "amorphous C₄₈H₂₇B₂₅ at 2.213 g/cm³", "nominal_atomic_percent": {"B": 25.0, "C": 48.0, "H": 27.0}, "how_its_cells_were_made": "Learned potentials (NEPs) cooled 6 melts of about 123 atoms (starting temperature 3500 to 4000 K) at 33 to 560 K/ps, at the stated density. Of several coolings of each, the amorphous one of lowest energy was annealed by the learned potential PET-MAD. The amorphous ones were 6 from NEP89. VASP, in r²SCAN+rVV10 without spin, then relaxed each glass's atoms at 0 K. Springs hindered gas molecules from forming while it was hot. The density is an input. So fast a quench leaves far more dangling bonds than a real film has, and the composition may really crystallise or unmix.", "cell": "Number 5 of 6. One cell's values scatter about the glass's.", "atoms_in_the_cell": {"B": 31, "C": 59, "H": 33}, "structure": {"method": "A learned potential's quench, last relaxed in r²SCAN+rVV10 by our DFT code.", "cubic_cell_side_angstrom": 9.315, "positions_angstrom": {"B": [[5.36, 5.99, 8.37], [3.37, 3.61, 5.53], [6.5, 4.12, 4.26], [7.63, 2.73, 2.2], [8.63, 5.58, 0.25], [2.97, 8.71, 3.23], [1.78, 5.39, 8.38], [1.54, 7.39, 1.03], [5.52, 4.87, 6.24], [1.63, 8.23, 7.79], [6.01, 2.07, 2.72], [7.78, 5.72, 4.39], [3.41, 0.59, 8.77], [5.96, 7.05, 1.32], [1.14, 4.81, 0.63], [4.02, 3.92, 8.06], [7.72, 7.07, 3.4], [1.13, 3.5, 2.99], [2.25, 1.3, 3.97], [4.42, 2.01, 8.36], [0.02, 1.71, 4.72], [9.0, 5.58, 3.16], [3.7, 5.64, 0.8], [3.51, 7.21, 2.46], [4.06, 7.68, 7.17], [1.06, 4.77, 5.42], [8.21, 0.17, 2.93], [4.22, 1.74, 4.33], [6.91, 1.46, 8.84], [7.66, 4.42, 2.75], [2.92, 2.73, 8.8]], "C": [[1.43, 3.61, 1.46], [6.4, 5.6, 7.33], [2.2, 5.92, 0.53], [7.28, 6.66, 6.72], [6.29, 2.46, 6.58], [0.96, 2.06, 3.49], [5.23, 0.1, 5.75], [7.46, 1.45, 3.07], [4.51, 3.76, 6.56], [6.53, 1.61, 4.25], [8.27, 5.96, 5.85], [8.22, 8.41, 4.03], [6.9, 2.8, 5.19], [1.52, 3.02, 7.4], [7.98, 7.53, 7.74], [1.99, 0.68, 5.35], [2.9, 9.13, 7.55], [2.96, 0.54, 6.27], [6.29, 3.67, 2.7], [3.99, 0.96, 1.88], [6.48, 7.53, 5.73], [7.75, 0.17, 9.31], [9.02, 6.85, 8.61], [3.6, 0.77, 3.25], [4.26, 1.18, 5.84], [2.22, 2.69, 0.85], [0.17, 3.19, 8.03], [2.45, 4.14, 7.76], [7.22, 8.65, 5.06], [2.7, 8.38, 1.62], [4.65, 6.41, 1.88], [8.44, 2.74, 5.54], [4.87, 2.22, 6.82], [8.54, 2.47, 7.06], [2.03, 3.83, 6.21], [8.18, 5.55, 1.72], [0.47, 5.84, 7.73], [6.98, 8.42, 8.47], [0.71, 7.99, 9.06], [0.33, 8.45, 4.49], [5.6, 5.35, 4.79], [0.54, 0.35, 5.37], [5.86, 7.74, 9.22], [9.3, 0.07, 9.16], [0.09, 4.59, 8.62], [3.05, 7.35, 3.93], [7.39, 6.89, 1.89], [5.48, 1.67, 0.13], [0.97, 4.84, 3.81], [3.73, 3.25, 4.11], [7.2, 2.26, 7.58], [4.63, 4.86, 9.14], [0.16, 5.63, 6.31], [5.17, 8.15, 6.19], [6.39, 0.38, 5.0], [6.31, 6.65, 4.51], [3.32, 0.1, 0.93], [4.63, 7.49, 8.62], [5.16, 1.57, 1.51]], "H": [[3.75, 7.19, 4.74], [0.83, 7.18, 2.01], [9.0, 1.49, 7.11], [8.55, 8.23, 7.13], [2.41, 1.84, 1.49], [1.86, 1.98, 7.32], [3.83, 7.32, 0.01], [8.03, 7.61, 1.38], [3.08, 3.37, 3.25], [7.48, 0.01, 1.04], [5.76, 7.19, 3.74], [0.15, 0.11, 6.35], [6.48, 8.95, 7.66], [0.17, 2.52, 8.89], [5.62, 4.16, 2.02], [0.25, 0.63, 8.27], [0.44, 0.66, 0.65], [8.81, 3.73, 5.31], [2.08, 6.95, 4.17], [0.7, 1.47, 2.6], [1.85, 5.39, 3.44], [7.97, 2.68, 1.05], [0.95, 8.52, 3.6], [9.04, 0.01, 2.11], [8.51, 3.45, 2.9], [1.26, 7.78, 6.75], [4.64, 3.75, 3.8], [0.65, 7.56, 5.03], [5.48, 4.37, 0.32], [4.61, 5.38, 4.35], [3.32, 6.77, 6.84], [6.99, 4.79, 7.79], [4.89, 5.69, 2.66]]}}, "density": {"method": "It's an input.", "g_per_cm3": 2.21}, "pressure": {"method": "The static pressure at that density, in r²SCAN+rVV10 by our DFT code.", "known_error": "It was within 1.5 GPa of VASP's in 19 films. It depends on the quench, and isn't a prediction of a deposited film's stress.", "caution": "Some of these results are doubtful; see the notes after them.", "gpa": 10.9, "notes_on_the_results": {"caution": ["At this density the quenched network is strongly compressed, so the values below aren't those of a film that is free of stress."]}}, "thermal_conductivity": {"method": "Calculated by the harmonic theory of Allen and Feldman, in r²SCAN+rVV10 without spin, by our plane-wave PAW DFT code. That relaxed the cell's atoms again at its volume, to 0.003 eV/Å, and found its force constants by perturbation theory, at 500 eV and the k-point (¼, ¼, ¼). They were interpolated to 4×4×4 wavevectors, with the long-ranged forces of the Born charges. A mode's diffusivity sums its couplings to the others by the heat flux, and we gave that sum's delta function a Gaussian's standard deviation of 2.5 meV, which is four spacings of the lower half of the modes. The modes have Bose–Einstein statistics, and the structure is frozen at every temperature. Anharmonicity, the long free paths of sound waves, any electrons' heat and a film's interfaces are left out.", "known_error": "It failed its check, and can read far too low. For 17 films of silicon nitride, silicon and carbon at room temperature, it gave a median 0.7 of the measured value, and 0.4 to 1.0 for eight in ten. It told them apart no better than one constant does. Hydrogenated silicon came out at a third of the measured value, and a bulk diamond-like carbon at under a tenth. Three carbon films read 0.8 to 1.5 at room temperature, and 0.4 to 0.9 at 100 K.", "cautions": ["Some of these results are doubtful; see the notes after them."], "at_300_k_w_per_m_k": 1.39, "along_x_y_and_z_at_300_k_w_per_m_k": [1.37, 1.23, 1.58], "by_temperature_w_per_m_k": {"100 K": 0.41, "150 K": 0.704, "200 K": 0.971, "250 K": 1.2, "300 K": 1.39, "400 K": 1.68, "500 K": 1.86, "600 K": 1.99}, "notes_on_the_results": {"cautions": ["In this cell, halving or doubling the Gaussian changes the value at 100 K by 23%."]}}, "dielectric_response": {"method": "Perturbation theory in r²SCAN+rVV10 by our DFT code, on a shifted 2×2×2 mesh, with the ions' part from the harmonic modes at Γ. One soft mode can dominate that part in a cell.", "known_error": "These weren't checked against measurements, and defect levels in a quenched cell's gap can inflate them. In 16 cells the electronic constant was a median 7% above that of a method in VASP, and the static one 11%.", "electronic_dielectric_constant": 9.38, "static_dielectric_constant": 12.2, "mean_born_charges_e": {"B": 1.27, "C": -0.65, "H": -0.04}}, "run_times": ["r²SCAN+rVV10 relaxation, perturbation theory with a field and Allen–Feldman sums in our DFT code (123 atoms): 450 s on 16 vCPUs (AMD EPYC)."]}